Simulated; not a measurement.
{"subject": "MgZnO₂ with W on 12.5% of the Zn sites (2.6×10²¹ cm⁻³)", "series": ["Dopants on 12.5% of the Zn sites of MgZnO₂ (2.6×10²¹ cm⁻³)", "W on Zn in MgZnO₂"], "host": {"name": "MgZnO₂", "space_group": "Pmc2_1", "conventional_vectors_ang": {"a": [-3.265, 0.0, 0.0], "b": [0.0, 5.614, 0.0], "c": [0.0, 0.0, -5.153]}, "about": "Its lattice was relaxed beforehand in our DFT code, with r²SCAN. It's an ordered model of an alloy whose real crystals are usually disordered.", "conduction_edge_at": "Γ", "valence_edge_at": "Γ"}, "cell": {"about": "One neutral dopant in a periodic cell with the undoped lattice, so the dopants form an ordered array, all of them substitutional, with no pairs, clusters or compensating defects. It doesn't show whether so much can be dissolved, or how much of it would be active in a real sample. In particular, one neutral dopant can't form a negative DX centre by taking another's electron.", "formula": "Mg8Zn7O16W", "nearest_dopants_apart_ang": 7.6, "vectors_ang": [[0.0, -5.614, 5.153], [0.0, 5.614, 5.153], [-6.529, 0.0, -5.153]]}, "structure": {"method": "r²SCAN in VASP 6.6.1 (our patched build), on a k-mesh of 4×4×4, shifted off Γ, with our own optimiser. PBEsol first relaxed 7 starts with no symmetry in a cell of 64 atoms: the dopant on its site, with its neighbours moved out or in, with a bond broken in either of two ways, and shaken. r²SCAN then relaxed the lowest few there, each with the symmetry that it nearly had, and the best once more with no symmetry and a bond stretched. That search was repeated in a cell of 32 atoms, where free electrons cost more, and its best form, if new, was tried too. The lowest, and up to five others that might be lower at this concentration, were then relaxed in this cell. A form with less symmetry is taken only if it's lower by about 0.03 eV. In r²SCAN, a dopant whose valence differs from the replaced atom's began with a moment, and unless one is given lost it, or was lower without it. A hybrid's own relaxation, which wasn't run, might trap a carrier that this leaves free.", "known_error": "The search can miss a lower form for a dopant with two or more spare electrons. ", "site": "Zn site, beside 4 O", "point_group": "m", "keeps_the_site's_symmetry": true, "dopant's_move_ang": 0.34, "bonds_ang": ["O 1.913", "O 1.989", "O 1.989", "O 2.072", "O 2.198"], "moment_bohr_magnetons": 2.0, "the_replaced_atom's_bonds_ang": ["O 1.972", "O 1.983", "O 1.983", "O 1.991"], "atoms_near_the_dopant_ang": ["W 0.000 0.000 0.000", "O 0.000 1.913 -0.010", "O -1.877 -0.639 0.160", "O 1.877 -0.639 0.160", "O 0.000 0.077 2.071", "O 0.000 0.249 -2.184", "O 0.000 -2.277 0.710", "Mg 1.703 -0.867 2.171", "Mg -1.703 -0.867 2.171", "Mg 1.626 -2.598 -0.306", "Mg -1.626 -2.598 -0.307", "Mg -1.610 -0.719 -2.783", "Mg 1.609 -0.718 -2.783", "Mg -1.653 2.970 -0.207", "Mg 1.653 2.970 -0.207", "Zn 0.000 1.802 2.990", "Zn 0.000 2.199 -2.729", "Zn -3.537 0.283 -0.360", "Zn 3.537 0.283 -0.360"], "other_forms": [{"energy_over_it_eV": 0.16, "site": "Zn site, beside 4 O", "point_group": "1", "keeps_the_site's_symmetry": false, "dopant's_move_ang": 0.33, "bonds_ang": ["O 1.900", "O 1.953", "O 1.967", "O 2.229"], "moment_bohr_magnetons": 2.0}, {"energy_over_it_eV": 0.34, "site": "Zn site, beside 4 O", "point_group": "1", "keeps_the_site's_symmetry": false, "dopant's_move_ang": 0.43, "bonds_ang": ["O 1.815", "O 2.050", "O 2.058", "O 2.133"], "moment_bohr_magnetons": 2.0}], "notes": ["Here the host is distorted throughout the cell, which changes its bands too.", "Another site or form lies close, and the other methods might prefer it."]}, "lattice_strain": {"method": "r²SCAN in VASP 6.6.1 (our patched build): the doped cell's stress, less the undoped cell's and corrected for the plane waves' cutoff and the forces left on its atoms, over the host's stiffness. This is the strain that would free the cell, to first order, averaged over the dopant's orientations. It includes the free carriers' own effect. The bands below are at the undoped lattice, and the gap's further change is the undoped host's under this strain, in r²SCAN.", "known_error": "Against measured lattices, for 17 dopants in Si, Ge, diamond, GaAs, GaSb and two oxides, the median error in the strain over the dopants' density was 0.25 Å³, or 9%, with every sign right, which passed our check. In those oxides, Nb's in SrTiO₃ was 1% too large, and Sn's in In₂O₃ 37% too small. It has no layered host.", "mean_linear_strain_percent": 0.653, "by_axis_percent": {"along a": 0.791, "along b": -0.197, "along c": 1.365}, "linear_strain_over_the_dopants'_density_ang3": 2.47, "gap's_further_change_eV": -0.063}, "bands": {"method": "Each method is a self-consistent run in VASP 6.6.1 (our patched build) on the structure above, with a Gaussian smearing of 0.08 eV and no spin–orbit coupling. Our own script unfolds its orbitals by projecting them on the host's Bloch states. A doped cell's band edge is where most of the weight of the host's edge state has gone, so the dopant's own states may lie in the gap beyond it. Where the dopant splits degenerate states, an edge or valley is the mean of those that fold onto one k-point of the cell. Changes are from the same cell with no dopant, and an edge's own shift is against the mean potential at the cores of the host's atoms beyond the dopant's neighbours. A share on an atom is that of the weight within all the atoms' spheres. Carriers count as free where over half of their orbital (or 35%, if that gives a whole number of them) lies on the host's few states nearest the edge, or nearly all on its nearest dozen, and the edge itself holds some. Two filled orbitals that share one such state evenly count as one. The plane waves reach 430 eV, with the PAW files Mg_GW, O_GW, W_sv and Zn_GW. Levels are from the doped cell's valence edge, and their ranges are over the k-points that were run. The dopant's own are the states with over a quarter of their weight on it, within the energies that were looked at. For these levels, an edge that isn't well defined is taken as the undoped cell's, aligned by the potential at the cores, or, in a cell with no free carriers or partly filled band, as its lowest empty level, if that is higher.", "known_error": "Which of a dopant's carriers are bound, and its own levels, weren't checked against measurements, and one dopant in a cell can't be a mixture of charge states. Mo on 6.25% of In₂O₃'s In sites has no free electrons here in HSE06, though measured Mo-doped films have 2 to 5×10²⁰ cm⁻³. In our tests on F in ZnO and Al in Si, a cutoff of 620 eV with finer grids moved the meta-GGAs' change of gap, Fermi level and mass by at most 1%. For Al in 54 atoms of Si, a finer k-mesh moved HSE06's by 3%, 1% and under 1%. The array's shape matters. For 147 dopants in two shapes of cell, scaled to one concentration, r²SCAN's change of gap differed by a median of 0.012 eV (28% of it), and for one in ten by over 0.04 eV, or more than its own size. ", "HSE06, a screened hybrid": {"k_mesh": "3×3×3, through Γ", "spin": "It was started with a moment, and the array's moments are all parallel. An edge's level is the two spins' mean.", "outcome": "It gives no free carriers.", "moment_bohr_magnetons": {"cell": 2.0, "in_the_dopant's_sphere": 1.51, "in_its_neighbours'": 0.1}, "undoped_gap_eV": 3.845, "conduction_edge": {"note": "It isn't well defined, since the dopant spreads its weight over levels that lie well apart.", "split_in_the_majority_spin_between": [{"shift_eV": -2.192, "weight_percent": 30}, {"shift_eV": 1.423, "weight_percent": 48}]}, "valence_edge": {"note": "It isn't well defined, since the dopant spreads its weight over levels that lie well apart.", "split_in_the_majority_spin_between": [{"shift_eV": -0.539, "weight_percent": 15}, {"shift_eV": -0.072, "weight_percent": 40}]}, "gap_between_the_cell's_filled_and_empty_bands_at_the_k_points_run_eV": 2.155, "impurity_bands_in_the_gap": [{"spin": "majority", "mean_eV": 2.17, "range_eV": [1.65, 2.32], "filled_percent": 100, "on_the_dopant_percent": 8, "on_its_neighbours_percent": 3, "can_hold_electrons": 1}, {"spin": "minority", "mean_eV": 2.22, "range_eV": [1.69, 2.38], "filled_percent": 100, "on_the_dopant_percent": 2, "on_its_neighbours_percent": 2, "can_hold_electrons": 1}, {"spin": "majority", "mean_eV": 2.87, "range_eV": [2.81, 2.92], "filled_percent": 100, "on_the_dopant_percent": 72, "on_its_neighbours_percent": 15, "can_hold_electrons": 2}], "dopant's_own_levels": [{"shell": "d", "lies": "in the gap", "spin": "majority", "mean_eV": 2.88, "range_eV": [2.81, 2.91], "filled_percent": 100, "on_the_dopant_percent": 73}, {"shell": "d", "lies": "in the conduction band", "spin": "majority", "mean_eV": 5.65, "range_eV": [5.5, 5.84], "filled_percent": 0, "on_the_dopant_percent": 61}, {"shell": "d", "lies": "in the conduction band", "spin": "minority", "mean_eV": 6.25, "range_eV": [5.58, 6.89], "filled_percent": 0, "on_the_dopant_percent": 60}, {"shell": "d", "lies": "in the conduction band", "spin": "majority", "mean_eV": 7.68, "range_eV": [7.24, 8.29], "filled_percent": 0, "on_the_dopant_percent": 37}, {"shell": "d", "lies": "in the conduction band", "spin": "minority", "mean_eV": 8.27, "range_eV": [7.75, 8.95], "filled_percent": 0, "on_the_dopant_percent": 34}], "energies_looked_at_eV": [-1.3, 8.6]}, "r²SCAN, a meta-GGA": {"k_mesh": "6×6×6, shifted off Γ", "spin": "It was started with a moment, and the array's moments are all parallel. An edge's level is the two spins' mean.", "outcome": "It gives no free carriers.", "moment_bohr_magnetons": {"cell": 2.0, "in_the_dopant's_sphere": 1.45, "in_its_neighbours'": 0.13}, "undoped_gap_eV": 2.657, "conduction_edge": {"note": "It isn't well defined, since the dopant spreads its weight over levels that lie well apart.", "split_in_the_majority_spin_between": [{"shift_eV": -1.558, "weight_percent": 33}, {"shift_eV": -0.112, "weight_percent": 8}, {"shift_eV": 1.481, "weight_percent": 42}]}, "valence_edge": {"note": "It isn't well defined, since the dopant spreads its weight over levels that lie well apart.", "split_in_the_majority_spin_between": [{"shift_eV": -0.529, "weight_percent": 10}, {"shift_eV": -0.078, "weight_percent": 41}]}, "gap_between_the_cell's_filled_and_empty_bands_at_the_k_points_run_eV": 1.106, "impurity_bands_in_the_gap": [{"spin": "majority", "mean_eV": 1.63, "range_eV": [1.1, 1.82], "filled_percent": 100, "on_the_dopant_percent": 5, "on_its_neighbours_percent": 3, "can_hold_electrons": 1}, {"spin": "minority", "mean_eV": 1.67, "range_eV": [1.14, 1.86], "filled_percent": 100, "on_the_dopant_percent": 2, "on_its_neighbours_percent": 2, "can_hold_electrons": 1}, {"spin": "majority", "mean_eV": 2.68, "range_eV": [2.54, 2.8], "filled_percent": 100, "on_the_dopant_percent": 73, "on_its_neighbours_percent": 15, "can_hold_electrons": 2}], "dopant's_own_levels": [{"shell": "d", "lies": "in the gap", "spin": "majority", "mean_eV": 2.68, "range_eV": [2.55, 2.8], "filled_percent": 100, "on_the_dopant_percent": 73}, {"shell": "d", "lies": "in the conduction band", "spin": "majority", "mean_eV": 4.27, "range_eV": [4.02, 4.53], "filled_percent": 0, "on_the_dopant_percent": 57}, {"shell": "d", "lies": "in the conduction band", "spin": "minority", "mean_eV": 4.92, "range_eV": [4.24, 5.72], "filled_percent": 0, "on_the_dopant_percent": 60}, {"shell": "d", "lies": "in the conduction band", "spin": "majority", "mean_eV": 6.75, "range_eV": [5.4, 8.48], "filled_percent": 0, "on_the_dopant_percent": 36}, {"shell": "d", "lies": "in the conduction band", "spin": "minority", "mean_eV": 7.29, "range_eV": [6.21, 8.79], "filled_percent": 0, "on_the_dopant_percent": 34}], "energies_looked_at_eV": [-1.2, 7.4]}, "TASK, a meta-GGA made for band gaps": {"k_mesh": "6×6×6, shifted off Γ", "spin": "It was started with a moment, and the array's moments are all parallel. An edge's level is the two spins' mean.", "outcome": "It gives no free carriers.", "moment_bohr_magnetons": {"cell": 2.0, "in_the_dopant's_sphere": 1.6, "in_its_neighbours'": 0.03}, "undoped_gap_eV": 3.776, "conduction_edge": {"note": "It isn't well defined, since the dopant spreads its weight over levels that lie well apart.", "split_in_the_minority_spin_between": [{"shift_eV": -2.396, "weight_percent": 24}, {"shift_eV": 1.13, "weight_percent": 48}]}, "valence_edge": {"note": "It isn't well defined, since the dopant spreads its weight over levels that lie well apart.", "split_in_the_majority_spin_between": [{"shift_eV": -0.537, "weight_percent": 12}, {"shift_eV": -0.075, "weight_percent": 41}]}, "gap_between_the_cell's_filled_and_empty_bands_at_the_k_points_run_eV": 1.646, "impurity_bands_in_the_gap": [{"spin": "majority", "mean_eV": 1.76, "range_eV": [1.33, 1.93], "filled_percent": 100, "on_the_dopant_percent": 6, "on_its_neighbours_percent": 3, "can_hold_electrons": 1}, {"spin": "minority", "mean_eV": 1.8, "range_eV": [1.38, 1.98], "filled_percent": 100, "on_the_dopant_percent": 2, "on_its_neighbours_percent": 2, "can_hold_electrons": 1}, {"spin": "majority", "mean_eV": 2.76, "range_eV": [2.64, 2.87], "filled_percent": 100, "on_the_dopant_percent": 72, "on_its_neighbours_percent": 16, "can_hold_electrons": 2}], "dopant's_own_levels": [{"shell": "d", "lies": "in the gap", "spin": "majority", "mean_eV": 2.76, "range_eV": [2.65, 2.87], "filled_percent": 100, "on_the_dopant_percent": 73}, {"shell": "d", "lies": "in the conduction band", "spin": "majority", "mean_eV": 4.57, "range_eV": [4.52, 4.63], "filled_percent": 0, "on_the_dopant_percent": 72}, {"shell": "d", "lies": "in the conduction band", "spin": "minority", "mean_eV": 5.71, "range_eV": [4.93, 6.22], "filled_percent": 0, "on_the_dopant_percent": 63}, {"shell": "d", "lies": "in the conduction band", "spin": "majority", "mean_eV": 7.04, "range_eV": [5.14, 8.89], "filled_percent": 0, "on_the_dopant_percent": 39}], "energies_looked_at_eV": [-1.2, 8.0]}, "LAK, a meta-GGA made for gaps and bonding": {"k_mesh": "6×6×6, shifted off Γ", "spin": "It was started with a moment, and the array's moments are all parallel. An edge's level is the two spins' mean.", "outcome": "It gives no free carriers.", "moment_bohr_magnetons": {"cell": 2.0, "in_the_dopant's_sphere": 1.5, "in_its_neighbours'": 0.12}, "undoped_gap_eV": 2.852, "conduction_edge": {"note": "It isn't well defined, since the dopant spreads its weight over levels that lie well apart.", "split_in_the_majority_spin_between": [{"shift_eV": -1.679, "weight_percent": 32}, {"shift_eV": -0.392, "weight_percent": 7}, {"shift_eV": 1.433, "weight_percent": 45}]}, "valence_edge": {"note": "It isn't well defined, since the dopant spreads its weight over levels that lie well apart.", "split_in_the_majority_spin_between": [{"shift_eV": -0.518, "weight_percent": 10}, {"shift_eV": -0.071, "weight_percent": 40}]}, "gap_between_the_cell's_filled_and_empty_bands_at_the_k_points_run_eV": 1.448, "impurity_bands_in_the_gap": [{"spin": "majority", "mean_eV": 1.68, "range_eV": [1.17, 1.86], "filled_percent": 100, "on_the_dopant_percent": 6, "on_its_neighbours_percent": 3, "can_hold_electrons": 1}, {"spin": "minority", "mean_eV": 1.72, "range_eV": [1.21, 1.91], "filled_percent": 100, "on_the_dopant_percent": 2, "on_its_neighbours_percent": 2, "can_hold_electrons": 1}, {"spin": "majority", "mean_eV": 2.57, "range_eV": [2.46, 2.66], "filled_percent": 100, "on_the_dopant_percent": 72, "on_its_neighbours_percent": 16, "can_hold_electrons": 2}], "dopant's_own_levels": [{"shell": "d", "lies": "in the gap", "spin": "majority", "mean_eV": 2.57, "range_eV": [2.46, 2.66], "filled_percent": 100, "on_the_dopant_percent": 72}, {"shell": "d", "lies": "in the conduction band", "spin": "majority", "mean_eV": 4.4, "range_eV": [4.18, 4.69], "filled_percent": 0, "on_the_dopant_percent": 60}, {"shell": "d", "lies": "in the conduction band", "spin": "minority", "mean_eV": 5.31, "range_eV": [4.68, 6.14], "filled_percent": 0, "on_the_dopant_percent": 61}, {"shell": "d", "lies": "in the conduction band", "spin": "majority", "mean_eV": 6.88, "range_eV": [5.04, 8.68], "filled_percent": 0, "on_the_dopant_percent": 36}, {"shell": "d", "lies": "in the conduction band", "spin": "minority", "mean_eV": 7.5, "range_eV": [6.41, 9.03], "filled_percent": 0, "on_the_dopant_percent": 35}], "energies_looked_at_eV": [-1.2, 7.6]}, "agreement": "The methods agree on the number of free carriers."}, "run_times": ["PBEsol relaxation of a doped cell in VASP, 14 runs (32 to 64 atoms): 119 to 2,028 s each on 8 vCPUs (AMD EPYC, Intel Xeon).", "r²SCAN relaxation of a doped cell in VASP, 13 runs (32 to 64 atoms): 1,190 to 8,781 s each on 32 vCPUs (AMD EPYC, Intel Xeon).", "r²SCAN stress of the doped cell in VASP (32 atoms): 1,488 s on 32 vCPUs (AMD EPYC).", "r²SCAN stress of the undoped cell in VASP (32 atoms): 444 s on 32 vCPUs (AMD EPYC).", "r²SCAN bands of the doped cell in VASP (32 atoms): 609 s on 32 vCPUs (AMD EPYC).", "r²SCAN bands of the undoped cell in VASP (32 atoms): 404 s on 32 vCPUs (AMD EPYC).", "TASK bands of the doped cell in VASP (32 atoms): 1,128 s on 32 vCPUs (AMD EPYC).", "TASK bands of the undoped cell in VASP (32 atoms): 360 s on 32 vCPUs (AMD EPYC).", "LAK bands of the doped cell in VASP (32 atoms): 823 s on 32 vCPUs (AMD EPYC).", "LAK bands of the undoped cell in VASP (32 atoms): 574 s on 32 vCPUs (Intel Xeon).", "HSE06 bands of the doped cell in VASP (32 atoms): 7,382 s on 32 vCPUs (AMD EPYC).", "HSE06 bands of the undoped cell in VASP (32 atoms): 1,768 s on 32 vCPUs (Intel Xeon)."]}